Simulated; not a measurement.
{"formula": "C7H4Ag2O6S", "space_group": "C2/c", "property": "band gap", "method": {"name": "HSE06, without phonons or spin–orbit coupling, but for the values that name the coupling", "program": "dft", "known_error": "In our tests on 80 compounds of Cu or Ag, HSE06 missed the measured gap by 0.35 eV on average, and was usually too narrow."}, "notes": ["HSE06's band edges were sought on its k-mesh, at points where the ground state's bands lie at or near their edges, and where its own levels pointed to a narrower gap. So a place that symmetry doesn't fix is usually taken from those bands, and is only rough.", "Coordinates of k are in the reciprocal axes of the conventional cell."], "caution": "The crystal's structure or ground state is in some doubt; see the notes after the results.", "structure": {"cell": {"a": 19.048, "b": 8.177, "c": 11.267, "beta": 106.7}, "sites": [["Ag", "8f", 0.0151, 0.1424, 0.4053], ["Ag", "8f", 0.0412, 0.4714, 0.1242], ["H", "8f", 0.1186, 0.1487, 0.9515], ["H", "8f", 0.149, 0.2449, 0.2633], ["H", "8f", 0.2366, 0.2925, 0.7971], ["H", "8f", 0.2404, 0.0885, 0.9576], ["C", "8f", 0.1279, 0.4465, 0.4393], ["C", "8f", 0.176, 0.0102, 0.5698], ["C", "8f", 0.1763, 0.1187, 0.6664], ["C", "8f", 0.1974, 0.4206, 0.4053], ["C", "8f", 0.1978, 0.3133, 0.3095], ["C", "8f", 0.2386, 0.2077, 0.7246], ["C", "8f", 0.2393, 0.006, 0.0323], ["O", "8f", 0.0394, 0.2121, 0.6155], ["O", "8f", 0.0687, 0.3991, 0.3589], ["O", "8f", 0.0783, 0.0235, 0.2509], ["O", "8f", 0.1138, 0.0754, 0.0192], ["O", "8f", 0.1188, 0.2497, 0.8252], ["O", "8f", 0.1318, 0.4886, 0.0413], ["S", "8f", 0.098, 0.1413, 0.718]], "relaxed_in": "r²SCAN+rVV10", "starting_structure": "a measured one from the Crystallography Open Database"}, "values": {"band_gap_eV": 3.97, "gap_type": "indirect, but nearly direct", "valence_top_at": "zone-boundary point k = (1, 0, 0)", "conduction_bottom_at": "near k = (0.17, 0, −0.11)", "least_direct_gap_eV": 3.99, "least_direct_gap_at": "Γ", "band_gap_with_spin_orbit_eV": 3.94}, "ground_state": {"method": "r²SCAN+rVV10", "program": "dft", "energy_above_hull_meV_per_atom": 236, "band_gap_eV": 2.91, "magnetic_order": "none"}, "notes_on_the_results": {"notes": ["The gap with spin–orbit coupling is HSE06's, less the 0.03 eV that the coupling takes from the gap in r²SCAN on this structure.", "The remaining notes are on the crystal's structure and ground state.", "Its volume ends 5% smaller than in the measured structure from which it began."]}, "run_times": {"this_property": ["HSE06 single point with band energies (80 atoms, 15 k-points, bands at 7 k-points): 97 s on 32 vCPUs (Intel Xeon).", "r²SCAN single point, 2 runs (80 atoms): 13 s (15 k-points) and 38 s (50 k-points) on 16 vCPUs (Intel Xeon).", "r²SCAN single point with band energies, 2 runs (80 atoms, 15 k-points): 39 s (bands at 18 k-points) and 45 s (bands at 50 k-points) on 16 vCPUs (Intel Xeon).", "r²SCAN+SOC single point with band energies (80 atoms, 15 k-points, with a search for the band edges over many further k-points): 85 s on 16 vCPUs (Intel Xeon).", "Together these used 1.8 vCPU-hours.", "Of these, the runs added for a study of the band edges with spin–orbit coupling (methods run: r²SCAN, r²SCAN+SOC) used 59 vCPU-minutes.", "A calculation may also rest on runs that weren't added for it."]}}